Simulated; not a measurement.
{"formula": "C13H12O3", "space_group": "P2_1", "property": "band gap under pressure", "method": {"name": "r²SCAN+rVV10, from cells of slightly less and more volume with the shape and atoms relaxed, at 0 K", "program": "dft", "known_error": "In our tests of r²SCAN on nine mostly stiff crystals without moments, the gap's dE/d ln V was on average 1.0 eV from the measured one and its dE/dP 7 meV per GPa, though a soft crystal's error per GPa can be many times that."}, "notes": ["Its molecules, chains or layers are only weakly bound to one another, so the modulus, and any slope per GPa, is rough.", "The remaining notes are on the crystal's structure and ground state.", "In a crystal of molecules, the gap in r²SCAN+rVV10 was typically 35 to 45% narrower than by G₀W₀ in our tests."], "caution": "Some of these results are doubtful; see the notes after them.", "structure": {"cell": {"a": 6.455, "b": 10.899, "c": 7.872, "beta": 110.5}, "sites": [["C", "2a", 0.0196, 0, 0.0625], ["C", "2a", 0.1641, 0.9975, 0.2323], ["C", "2a", 0.1791, 0.3895, 0.5025], ["C", "2a", 0.2015, 0.5538, 0.9914], ["C", "2a", 0.2474, 0.6536, 0.898], ["C", "2a", 0.2498, 0.5174, 0.5224], ["C", "2a", 0.3278, 0.2987, 0.5409], ["C", "2a", 0.3732, 0.5067, 0.1408], ["C", "2a", 0.3704, 0.1525, 0.905], ["C", "2a", 0.3918, 0.9478, 0.2822], ["C", "2a", 0.4145, 0.0546, 0.8091], ["C", "2a", 0.4287, 0.8248, 0.3799], ["C", "2a", 0.4593, 0.702, 0.9488], ["H", "2a", 0.0025, 0.3741, 0.4436], ["H", "2a", 0.0659, 0.9593, 0.9546], ["H", "2a", 0.1193, 0.0327, 0.3439], ["H", "2a", 0.1148, 0.6936, 0.7854], ["H", "2a", 0.2046, 0.1901, 0.8644], ["H", "2a", 0.2772, 0.2042, 0.5088], ["H", "2a", 0.2638, 0.7433, 0.511], ["H", "2a", 0.2839, 0.0159, 0.6942], ["H", "2a", 0.3408, 0.4306, 0.2166], ["H", "2a", 0.3478, 0.7553, 0.2773], ["H", "2a", 0.439, 0.9379, 0.162], ["H", "2a", 0.4908, 0.7781, 0.8728], ["O", "2a", 0.1227, 0.603, 0.4585], ["O", "2a", 0.3385, 0.823, 0.5205], ["O", "2a", 0.4641, 0.5426, 0.604]], "relaxed_in": "r²SCAN+rVV10", "starting_structure": "a measured one from the Crystallography Open Database"}, "values": {"gap_slope_with_pressure_meV_per_GPa": -100, "gap_slope_with_log_volume_eV": 1.15, "least_direct_gap_slope_with_log_volume_eV": 0.87, "hydrostatic_bulk_modulus_GPa": 11.4}, "ground_state": {"method": "r²SCAN+rVV10", "program": "dft", "energy_above_hull_meV_per_atom": 227, "band_gap_eV": 2.96, "magnetic_order": "none"}, "notes_on_the_results": {"notes": ["With 2% less and more volume (steps of 0.02 in ln V), and the shape and atoms relaxed, the pressure changes by +0.25 and −0.21 GPa, which is a bulk modulus of 11.4 GPa. Each 1% of volume changes a by 0.24%, b by 0.21% and c by 0.63%, and the angles too.", "The r²SCAN+rVV10 gap changes by −23 meV when squeezed and by +23 meV when stretched, so dE/d ln V is 1.15 eV and dE/dP is −100.3 meV per GPa.", "The least direct gap changes by −18 meV when squeezed and by +17 meV when stretched, so its dE/d ln V is 0.87 eV and its dE/dP is −76.2 meV per GPa.", "A slope of under 1 eV in the volume is within the method's error, so even its sign is unsure."]}, "run_times": {"this_property": ["r²SCAN+rVV10 relaxation in a fixed cell, 9 runs (56 atoms, 90 k-points): from 48 s (1 step) to 3.6 min (10 steps) on 16 vCPUs (Intel Xeon), summing to 16 min.", "r²SCAN+rVV10 single point with band energies, 3 runs (56 atoms, 20 k-points, bands at 30 k-points): 16 to 18 s each on 16 vCPUs (Intel Xeon), summing to 51 s.", "Together these used 4.5 vCPU-hours."]}}